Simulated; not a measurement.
{"material": "amorphous As₃₀Se₆₁Te₉", "family": "selector and phase-change alloys", "design": {"base": "Se", "second": "As", "second_percent": 30, "third": "Te", "third_percent": 9, "fourth": null, "fourth_percent": 0}, "nominal_atomic_percent": {"As": 30.0, "Se": 61.0, "Te": 9.0}, "method": "One cell of this glass, which learned potentials quenched from the melt and DFT then relaxed. One cell's values scatter about the glass's. The melts were cooled under a load, which was chosen to bring six trial glasses near their measured densities. So fast a quench leaves more disorder than a real glass has, and the composition may really crystallise or unmix. VASP then calculated the cells in r²SCAN+rVV10 at one k-point, without spin. A cell counts as relaxed if no force is over 0.15 eV/Å. A learned potential proposes how the ions follow a strain or a field, and directions in which it slides are pinned. That can leave one cell's modulus a fifth too high. The moduli are Voigt's averages, an upper bound. Neighbours are counted within 0.4 Å of the sum of their covalent radii but not across four-membered rings, and their means are over the atoms. The mean bond length averages each kind of bond's median. The formation energy is from the elements' crystals and molecules, whose runs had their own cutoff and k-meshes, with no correction. The electrons' responses are plain r²SCAN's. The spectrum is of independent electrons on a finer mesh, with the empty bands raised by HSE06's shift. Tauc's line is fitted where α is 100,000 to 400,000 per cm. The index is at 1550 nm, from that spectrum alone. The index leaves out the defects' absorption, below the Tauc gap or under 0.25 eV in r²SCAN. A nearly gapless cell's index can be a fifth from the others'.", "check_against_measurements": {"summary": "Against measurements on chalcogenide films and glasses, this method's mean error, and its root-mean-square error in a change, were: density 3% low and 4% (32 cases, and 1 with no value); Young's modulus 14% low and 20% (32 cases); index 7% high and 11% (18 cases); dielectric constant κ 4% high and 24% (8 cases, and 2 with no value); Tauc gap 22% low and 29% (27 cases). Over amorphous materials of all sorts, they were 1% high and 2% for 50 bond lengths, and 1% high and 13% for 53 coordination numbers. Between like materials the Tauc gap did no better than predicting no change. There were too few cases to judge dielectric constant κ. No formation energy or thermal conductivity was compared.", "properties": {"density": {"bar": "met", "least_change_taken_as_resolved": "10%"}, "Young's modulus": {"bar": "missed, with an error in a change of 20%, against a bar of 13% and 44% for predicting no change", "least_change_taken_as_resolved": "22%"}, "refractive index": {"bar": "missed, with an error in a change of 11%, against a bar of 3.5% and 22% for predicting no change", "least_change_taken_as_resolved": "13%"}, "mean bond length": {"bar": "missed, with an error in a change of 2.7% among films, against a bar of 2% and 22% for predicting no change", "least_change_taken_as_resolved": "4%"}, "mean coordination number": {"bar": "missed, with an error in a change of 13% (15% among films), against a bar of 10% and 69% for predicting no change", "least_change_taken_as_resolved": "17%"}}, "failed": {"Tauc gap, between like materials": "an error in a change of 29%, against a bar of 9% and 24% for predicting no change"}}, "atoms_in_the_cell": {"As": 30, "Se": 61, "Te": 9}, "density_g_per_cm3": 4.605, "youngs_modulus_gpa": 14.088, "mean_coordination": 2.3, "mean_bond_length_angstrom": 2.453, "formation_energy_ev_per_atom": 0.009, "refractive_index": 3.07, "tauc_gap_ev": 1.352, "bulk_modulus_gpa": 13.821, "shear_modulus_gpa": 5.296, "hse06_gap_between_levels_at_gamma_ev": 0.307, "failures": ["It gave no response to a field. Its gap in r²SCAN is under 0.25 eV, which is too narrow for a finite field."], "structure_from_the_learned_potential": {"cubic_cell_side_angstrom": 14.378, "positions_angstrom": {"As": [[8.293, 13.653, 2.854], [0.005, 0.892, 13.189], [5.981, 2.063, 9.244], [0.52, 11.368, 5.845], [4.007, 10.125, 13.585], [0.33, 8.979, 13.822], [4.246, 4.538, 7.5], [2.16, 5.259, 11.744], [3.239, 13.936, 3.218], [0.624, 7.896, 7.378], [2.3, 9.973, 9.484], [7.474, 5.264, 6.268], [10.503, 11.27, 4.663], [12.368, 12.034, 11.164], [13.145, 6.358, 1.913], [11.208, 5.149, 4.918], [9.965, 9.748, 11.168], [5.853, 9.972, 10.028], [11.689, 7.158, 7.737], [7.911, 5.02, 12.172], [0.695, 0.413, 6.113], [2.696, 3.056, 4.912], [3.379, 14.214, 13.794], [13.535, 5.436, 10.303], [4.294, 14.179, 6.938], [6.196, 11.617, 5.364], [10.741, 0.635, 12.249], [13.24, 9.858, 2.799], [8.765, 10.207, 7.691], [5.83, 2.276, 13.081]], "Se": [[2.964, 11.522, 3.477], [8.686, 10.064, 3.471], [4.462, 4.969, 2.364], [4.177, 7.744, 13.211], [9.875, 6.994, 9.356], [13.451, 5.493, 4.155], [11.427, 10.632, 9.431], [13.67, 9.258, 5.787], [2.631, 3.578, 2.554], [8.102, 4.627, 2.863], [6.142, 0.662, 11.219], [7.152, 6.344, 4.095], [0.115, 12.337, 3.75], [8.159, 12.543, 0.674], [10.153, 7.864, 6.151], [4.39, 11.788, 6.95], [1.999, 8.199, 1.038], [6.911, 7.923, 10.84], [11.9, 14.256, 10.287], [1.38, 12.237, 9.095], [5.539, 4.309, 11.884], [0.006, 3.003, 0.051], [13.673, 10.779, 0.629], [11.111, 3.001, 11.924], [12.353, 14.242, 13.926], [2.759, 8.921, 7.206], [10.647, 13.3, 3.362], [8.536, 1.389, 1.81], [12.436, 2.876, 1.365], [0.843, 8.516, 3.121], [6.946, 9.466, 6.274], [3.343, 7.239, 11.072], [13.138, 3.082, 10.519], [12.898, 12.189, 7.037], [5.125, 0.085, 4.639], [0.389, 2.364, 4.759], [11.922, 4.793, 7.168], [12.709, 0.041, 6.281], [3.349, 2.204, 13.411], [9.3, 12.25, 6.515], [7.699, 8.632, 13.006], [10.388, 11.709, 12.535], [5.184, 10.664, 3.397], [8.665, 3.228, 13.462], [9.038, 1.974, 5.566], [8.164, 3.217, 9.187], [11.578, 8.489, 12.537], [7.844, 6.523, 14.088], [1.577, 4.92, 9.458], [0.135, 8.969, 9.506], [1.216, 13.917, 0.42], [11.512, 8.012, 2.328], [2.578, 5.249, 5.886], [5.584, 11.206, 12.083], [5.851, 3.475, 6.008], [11.378, 4.921, 1.016], [7.641, 11.488, 9.546], [0.365, 1.217, 8.394], [6.531, 0.227, 7.8], [14.373, 6.095, 12.454], [4.803, 14.012, 1.394]], "Te": [[6.219, 2.91, 2.268], [9.708, 1.61, 8.031], [9.579, 10.475, 1.122], [11.261, 2.503, 4.456], [1.74, 10.767, 12.42], [10.91, 6.223, 11.573], [2.459, 1.73, 9.692], [3.391, 13.453, 10.207], [5.723, 6.72, 7.617]]}}, "structure_relaxed_by_dft": {"cubic_cell_side_angstrom": 14.361, "positions_angstrom": {"As": [[8.311, 13.577, 2.828], [14.328, 0.81, 13.168], [5.942, 2.147, 9.27], [0.411, 11.315, 5.722], [3.854, 10.019, 13.616], [0.291, 8.892, 13.855], [4.324, 4.724, 7.232], [2.197, 5.162, 11.687], [3.043, 13.874, 2.997], [0.614, 7.786, 7.128], [2.368, 9.809, 9.238], [7.833, 5.46, 6.326], [10.43, 11.311, 4.751], [12.353, 12.014, 11.23], [13.065, 6.338, 1.85], [11.248, 5.134, 4.909], [9.952, 9.723, 11.123], [5.779, 10.252, 10.137], [11.449, 7.198, 7.817], [7.789, 5.124, 12.112], [0.782, 0.517, 6.064], [2.86, 3.168, 4.815], [3.36, 14.293, 13.626], [13.479, 5.411, 10.283], [4.154, 0.14, 6.748], [6.059, 11.865, 5.444], [10.726, 0.645, 12.206], [13.14, 9.856, 2.793], [8.619, 10.425, 7.784], [5.96, 2.314, 13.093]], "Se": [[2.972, 11.492, 3.395], [8.607, 10.112, 3.577], [4.998, 4.028, 1.905], [4.178, 7.666, 13.164], [9.808, 6.821, 9.566], [13.48, 5.478, 4.056], [11.455, 10.654, 9.436], [13.463, 9.202, 5.767], [2.923, 3.098, 2.369], [8.301, 4.858, 2.885], [6.23, 0.725, 11.222], [7.145, 6.391, 4.181], [0.073, 12.384, 3.668], [8.164, 12.509, 0.67], [9.708, 7.748, 6.351], [4.047, 12.105, 6.78], [1.957, 8.175, 1.105], [6.827, 8.109, 10.791], [11.914, 14.225, 10.282], [1.427, 12.131, 8.991], [5.469, 4.331, 11.908], [0.114, 2.736, 0.322], [13.694, 10.748, 0.62], [11.145, 2.976, 11.861], [12.268, 14.184, 13.924], [2.718, 8.877, 6.939], [10.653, 13.285, 3.36], [8.51, 1.337, 1.647], [12.407, 2.808, 1.429], [0.775, 8.526, 3.167], [6.672, 9.754, 6.486], [3.377, 7.181, 11.01], [13.129, 3.01, 10.503], [12.918, 12.281, 7.017], [4.941, 0.228, 4.442], [0.492, 2.622, 4.922], [11.889, 4.863, 7.194], [12.775, 0.101, 6.13], [3.08, 2.25, 13.272], [9.21, 12.423, 6.54], [7.686, 8.755, 12.945], [10.367, 11.642, 12.568], [5.26, 10.896, 3.344], [8.379, 3.275, 13.476], [9.106, 1.815, 5.699], [8.141, 3.287, 9.201], [11.57, 8.549, 12.58], [7.788, 6.636, 14.02], [1.54, 4.684, 9.46], [0.215, 8.764, 9.328], [1.253, 13.641, 0.205], [11.464, 8.009, 2.386], [2.951, 5.497, 5.327], [5.537, 11.252, 12.326], [6.095, 3.546, 6.128], [11.378, 4.842, 0.884], [7.664, 11.682, 9.729], [0.459, 1.067, 8.469], [6.362, 0.29, 7.778], [0.022, 5.927, 12.442], [4.719, 13.866, 1.226]], "Te": [[6.838, 2.671, 3.177], [9.647, 1.546, 8.214], [9.553, 10.387, 1.217], [11.24, 2.509, 4.491], [1.689, 10.591, 12.236], [11.031, 6.204, 11.727], [2.431, 1.497, 9.954], [3.233, 13.167, 10.481], [5.984, 6.71, 7.712]]}}, "run_times": ["melt and quench on a learned NEP in LAMMPS, and an anneal on PET-MAD-S 1.6, 6 runs (100 atoms): 894 to 984 s each on 4 vCPUs (AMD EPYC).", "r²SCAN+rVV10 relaxation in VASP, 6 runs (100 atoms): 407 to 2,408 s each on 16 vCPUs (AMD EPYC, Intel Xeon).", "r²SCAN response to a field in VASP, with no result, 2 runs: 62 to 168 s each on 16 vCPUs (AMD EPYC, Intel Xeon).", "r²SCAN+rVV10 elastic constants in VASP, 6 runs (100 atoms): 648 to 1,541 s each on 16 vCPUs (AMD EPYC, Intel Xeon).", "HSE06 levels in VASP, 4 runs (100 atoms): 182 to 328 s each on 16 vCPUs (AMD EPYC, Intel Xeon).", "r²SCAN optical spectrum in VASP, 4 runs (100 atoms): 350 to 646 s each on 16 vCPUs (AMD EPYC).", "r²SCAN response to a field in VASP, 2 runs (100 atoms): 1,173 to 1,867 s each on 16 vCPUs (AMD EPYC, Intel Xeon).", "r²SCAN+rVV10 force constants in VASP, 2 runs (100 atoms): 448 to 928 s each on 16 vCPUs (AMD EPYC, Intel Xeon)."]}